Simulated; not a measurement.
{"step": "the O vacancy + H₂ → 2 H on its cations", "site": "a vacancy of O", "place": "5.5 Å into the amorphous HfO₂ from interface 1, amorphous HfO₂ under amorphous SiO₂", "stack": "amorphous HfO₂ on amorphous SiO₂", "series": ["the reactions of one O vacancy (at O189, a vacancy of O) in a stack of amorphous HfO₂ on amorphous SiO₂, by the reagent", "the step the O vacancy + H₂ → 2 H on its cations, at the O vacancy of amorphous HfO₂ in a stack of amorphous HfO₂ on amorphous SiO₂, by its depth at interface 1, amorphous HfO₂ under amorphous SiO₂"], "model": "The clean cell has 225 atoms and is 11.0 × 11.0 Å in the plane. It repeats 12 Å of amorphous HfO₂ and 12 Å of amorphous SiO₂, with no vacuum. The periodic stack has 12 Å of amorphous HfO₂ and 12 Å of amorphous SiO₂, with two abrupt interfaces and no hydrogen. Both glasses were melted and quenched together, with walls to keep their cations from mixing, on the learned potential NEP89, and then annealed on the learned potential PET-MAD, while a restraint kept the layers from polarising along the normal. This one was chosen from 12 that r²SCAN relaxed, by their energies, gaps, built-in fields and odd coordinations. r²SCAN aged it by keeping whichever of 441 local disturbances lowered it, and relaxed its atoms and its period at a fixed area. It is one model of many possible local structures.", "method": "Plane-wave PAW DFT in our DFT code, with waves that fade out about a cutoff of 510 eV and end at 561, the one k-point (¼, ¼, ¼) and 0.01 eV of Gaussian smearing. A model of springs sketched routes for this step, with its possible partners and the sides from which they meet. PET-MAD and another learned potential followed those, and proposed 3 routes. The meta-GGA r²SCAN took a single point at each one's top, and relaxed the ends of each, with all atoms free in a fixed lattice. It ran a climbing-image nudged elastic band of five inner images on 1 of them. The screened hybrid HSE06 then relaxed that route's ends and band again. The values in the double range-separated hybrid HISS are single points on HSE06's structures. The values in r²SCAN+rVV10 and the GGA RPBE are single points on r²SCAN's structures. The periodic images of each stage's fitted dipole are removed by this study's own model of layered dielectrics. Every functional's start, top and end were solved with a search for lower electronic states. This is one step at one site of one model, and another mechanism can be lower. The energies have no vibrations, tunnelling or temperature.", "known_errors": "Against 10 measured activation energies of H₂'s reaction with dangling bonds and of the H's loss, with zero-point terms, HSE06 was 0.35 eV off on average (16% of their size). That missed our marks, but beat predicting no change between like cases. The others' mean misses were: HISS 0.36 eV (17%), r²SCAN 0.39 eV (18%). At the Si and Ge of a channel, its barriers counted from H₂ in the gas were on average 0.33 eV too low (21%), and its energies to free an H atom 0.48 eV too high (18%). Some of the measured barriers count from H₂ dissolved in the oxide, which could move that first error by 0.1 eV (6%) either way. Those are all in Si, SiGe, SiC or SiO₂, and no other material's, passivant's or step's energy was checked. In 162 cases drawn at random, a wider search from another seed found a top over 0.1 eV lower in r²SCAN for 11, by up to 1.05 eV (65% of its barrier). In 124 cases, VASP's r²SCAN barrier on the same structures differed by 0.01 eV on average (0.9%). A site alone was relaxed once from the clean stack's structure, with no search for lower forms. ", "conventions": "The reaction energy is the end's less the start's. Each is this route's own local minimum, with the reactants or the products side by side, and their lowest form can lie well under it. Atoms keep their numbers in the clean stack, but for added ones and the site's own H, which follow those, and z runs across the layers. Each near atom is given in one periodic image, so a bond may cross the cell's edge. An IAO charge is an atom's charge in our DFT code's intrinsic atomic orbitals.", "bonds_in_HSE06": {"broken": ["H226–H227"], "formed": ["Hf1–H227", "Hf7–H226", "Hf23–H227", "Hf33–H227", "Hf37–H226"]}, "barrier_eV": {"HSE06": 0.1, "HISS": 0.14, "r²SCAN": 0.07, "r²SCAN+rVV10": 0.07, "RPBE": 0.06}, "reverse_barrier_eV": {"HSE06": 2.29, "HISS": 2.43, "r²SCAN": 2.27, "r²SCAN+rVV10": 2.26, "RPBE": 2.09}, "reaction_energy_eV": {"HSE06": -2.19, "HISS": -2.29, "r²SCAN": -2.19, "r²SCAN+rVV10": -2.19, "RPBE": -2.03}, "eV over the neutral site alone and H₂ in the gas": {"start": {"HSE06": 0.49, "HISS": 0.47, "r²SCAN": 0.41, "r²SCAN+rVV10": 0.28, "RPBE": 0.77}, "top": {"HSE06": 0.6, "HISS": 0.61, "r²SCAN": 0.48, "r²SCAN+rVV10": 0.35, "RPBE": 0.82}, "end": {"HSE06": -1.69, "HISS": -1.82, "r²SCAN": -1.79, "r²SCAN+rVV10": -1.91, "RPBE": -1.27}}, "agreement_of_the_functionals": {"spread_of_the_barrier": "0.08 eV, or 80% of HSE06's barrier", "all_give_the_reaction_energy_one_sign": true}, "paths": {"HSE06": {"distance_along_it_angstrom": [0.0, 1.04, 1.7, 2.35, 3.01, 3.73, 4.33], "uncorrected_energy_eV": [0.0, 0.1, -0.06, -1.19, -1.96, -2.16, -2.18], "lengths_angstrom": {"Hf1–H227": [3.35, 3.12, 3.01, 2.79, 2.45, 2.11, 2.09], "Hf7–H226": [3.0, 2.78, 2.51, 2.21, 2.04, 2.02, 2.01], "Hf23–H227": [2.94, 2.66, 2.73, 2.46, 2.08, 2.03, 2.03], "Hf33–H227": [3.43, 2.61, 2.1, 1.99, 2.16, 2.25, 2.2], "Hf37–H226": [3.11, 2.96, 2.69, 2.22, 1.99, 1.96, 1.96], "H226–H227": [0.75, 0.79, 0.97, 1.71, 2.44, 2.71, 2.71]}}, "r²SCAN": {"distance_along_it_angstrom": [0.0, 0.53, 0.95, 1.74, 2.58, 3.39, 4.19], "uncorrected_energy_eV": [0.0, 0.04, 0.07, -0.19, -1.64, -2.13, -2.19], "lengths_angstrom": {"Hf1–H227": [3.34, 3.24, 3.13, 2.97, 2.65, 2.16, 2.09], "Hf7–H226": [3.0, 2.91, 2.81, 2.48, 2.14, 2.02, 2.01], "Hf23–H227": [2.96, 2.76, 2.67, 2.69, 2.26, 2.03, 2.03], "Hf33–H227": [3.42, 3.05, 2.7, 2.06, 2.05, 2.25, 2.2], "Hf37–H226": [3.08, 3.03, 2.97, 2.66, 2.1, 1.96, 1.95], "H226–H227": [0.75, 0.77, 0.79, 1.03, 2.06, 2.67, 2.71]}}}, "hydrogen's_vibrations_in_r²SCAN": {"moving_atoms_with_all_others_held": ["H226", "H227"], "harmonic_modes_per_cm": {"start": [314, 410, 469, 598, 626, 4095], "top": ["222i", 422, 644, 744, 936, 3498], "end": [835, 949, 1166, 1204, 1398, 1521], "H₂ in the gas": [4437]}, "zero_point_energy_to_add_eV": {"barrier": {"H": -0.017, "D": -0.012}, "top_over_H₂_in_the_gas": {"H": 0.11, "D": 0.08}, "reverse_barrier": {"H": -0.051, "D": -0.036}, "reaction_energy": {"H": 0.035, "D": 0.025}}}, "rates": {"about": "Estimates as (kT/h) exp(−barrier/kT), with any zero-point term above, and with no entropy or tunnelling. They are for atoms that already lie as at that end, so the supply of a reactant isn't in them. A barrier under 0.15 eV has none, nor has a path with no top between its ends, or an end that is held or that lies over a dip. The isotope ratio is from the harmonic partition functions of the modes above. An error of 0.1 eV is a factor of 18 at 125 °C, and of 6 at 400 °C.", "reverse at 125 °C": {"log10_per_second": {"HSE06": -15.4, "HISS": -17.2, "r²SCAN": -15.2, "r²SCAN+rVV10": -15.0, "RPBE": -12.9}, "spread_in_decades": 4.3, "rate_over_that_with_D_for_every_moving_H": 1.3}, "reverse at 400 °C": {"log10_per_second": {"HSE06": -3.6, "HISS": -4.7, "r²SCAN": -3.5, "r²SCAN+rVV10": -3.4, "RPBE": -2.1}, "spread_in_decades": 2.6, "rate_over_that_with_D_for_every_moving_H": 1.2}}, "electrons_in_HSE06": {"gap of amorphous HfO₂, eV": 5.55, "start": {"iao_charges": {"H226": 0.01, "H227": -0.05, "Hf37": 1.28, "Hf33": 1.41, "Hf7": 1.19}, "localised orbitals over the valence edge of amorphous HfO₂": [{"eV": 3.61, "spin": "both", "filling": 1.0, "largest_shares": {"Hf37": 0.24, "Hf7": 0.21, "H226": 0.12, "Hf33": 0.1}}, {"eV": 5.77, "spin": "both", "filling": 0.0, "largest_shares": {"Hf33": 0.15, "Hf38": 0.06, "Hf7": 0.05, "Hf6": 0.05}}]}, "top": {"iao_charges": {"H226": 0.0, "H227": -0.06, "Hf37": 1.28, "Hf33": 1.43, "Hf7": 1.21}, "localised orbitals over the valence edge of amorphous HfO₂": [{"eV": 3.64, "spin": "both", "filling": 1.0, "largest_shares": {"Hf37": 0.23, "Hf7": 0.18, "H226": 0.16, "H227": 0.07}}, {"eV": 5.78, "spin": "both", "filling": 0.0, "largest_shares": {"Hf33": 0.14, "Hf38": 0.06, "Hf7": 0.05, "Hf10": 0.03}}]}, "end": {"iao_charges": {"H226": -0.28, "H227": -0.27, "Hf37": 1.48, "Hf33": 1.53, "Hf7": 1.41}, "localised orbitals over the valence edge of amorphous HfO₂": [{"eV": -0.12, "spin": "both", "filling": 1.0, "largest_shares": {"H226": 0.23, "O107": 0.12, "O224": 0.06, "O184": 0.06}}, {"eV": 0.27, "spin": "both", "filling": 1.0, "largest_shares": {"H227": 0.31, "O77": 0.16, "O215": 0.09, "O47": 0.07}}, {"eV": 5.82, "spin": "both", "filling": 0.0, "largest_shares": {"Hf7": 0.09, "Hf22": 0.04, "Hf33": 0.04, "Hf37": 0.04}}]}}, "ends_in_HSE06": {"start": [{"atom": "H226", "bonds_angstrom": {"H227": 0.752}}, {"atom": "H227", "bonds_angstrom": {"H226": 0.752}}, {"atom": "Hf37", "bonds_angstrom": {"O218": 2.008, "O73": 2.027, "O181": 2.08, "O202": 2.168, "O63": 2.222, "O184": 2.8}}, {"atom": "Hf33", "bonds_angstrom": {"O107": 2.029, "O219": 2.079, "O106": 2.15, "O77": 2.166, "O215": 2.174, "O195": 2.247}}, {"atom": "Hf7", "bonds_angstrom": {"O219": 2.002, "O202": 2.016, "O224": 2.05, "O108": 2.17, "O211": 2.33, "O184": 2.383}}], "end": [{"atom": "H226", "bonds_angstrom": {"Hf37": 1.959, "Hf7": 2.013}, "bond_angles_degrees": [102.1]}, {"atom": "H227", "bonds_angstrom": {"Hf23": 2.034, "Hf1": 2.085, "Hf33": 2.203}, "bond_angles_degrees": [105.7, 110.0, 112.8]}, {"atom": "Hf37", "bonds_angstrom": {"H226": 1.959, "O218": 1.969, "O73": 2.026, "O181": 2.072, "O202": 2.12, "O63": 2.173, "O184": 2.77}}, {"atom": "Hf33", "bonds_angstrom": {"O107": 2.049, "O195": 2.105, "O77": 2.116, "O219": 2.157, "O106": 2.161, "O215": 2.163, "H227": 2.203}}, {"atom": "Hf7", "bonds_angstrom": {"H226": 2.013, "O202": 2.016, "O219": 2.034, "O224": 2.036, "O108": 2.089, "O211": 2.293, "O184": 2.322}}]}, "near_atoms_in_HSE06_angstrom": {"start": {"H227": [0.32, -0.71, -0.18], "H226": [0.13, -0.21, -0.7], "O77": [-1.47, 0.93, 1.21], "O224": [2.27, 0.87, -0.64], "O193": [-0.63, -1.98, 1.47], "Hf33": [-0.81, 2.52, -0.11], "O119": [-2.47, -0.79, -0.47], "Hf23": [-0.5, -0.18, 2.59], "O47": [1.51, -0.26, 2.25], "O215": [0.89, 2.61, 1.25], "O163": [0.5, -2.86, -1.34], "Hf1": [2.56, 1.27, 1.33], "O107": [-2.61, 2.01, -0.89], "Hf7": [1.63, 1.81, -2.35], "O181": [-1.34, -1.32, -2.87], "O219": [0.73, 3.26, -1.3], "Hf8": [0.22, -3.53, 0.57], "O184": [1.72, -0.46, -3.07], "Hf37": [-0.84, 0.58, -3.55], "O161": [-0.21, 1.34, 3.78], "O73": [-2.83, 0.64, -3.18], "O195": [-1.57, 3.68, 1.66], "O202": [0.63, 2.09, -4.08], "O106": [-1.66, 4.38, -0.78], "O108": [3.75, 1.62, -2.75], "O218": [0.01, -0.38, -5.1], "O186": [-2.22, 3.18, -3.77], "O211": [2.45, 3.81, -3.23], "O63": [-1.69, 1.3, -5.47]}, "top, those over 0.1 Å from the start": {"H227": [0.0, 0.0, 0.0], "H226": [-0.03, 0.3, -0.72], "O77": [-1.6, 1.0, 1.34], "O163": [0.52, -2.76, -1.3]}, "end, those over 0.1 Å from the start": {"H227": [0.32, 0.9, 0.82], "H226": [-0.1, 0.92, -1.86], "O77": [-1.78, 1.24, 1.45], "O224": [2.17, 0.76, -0.61], "O193": [-0.59, -1.74, 1.34], "Hf33": [-0.86, 2.65, 0.17], "O119": [-2.48, -0.67, -0.46], "Hf23": [-0.45, 0.01, 2.48], "O47": [1.65, -0.15, 2.41], "O215": [0.92, 3.09, 1.33], "O163": [0.51, -2.71, -1.32], "Hf1": [2.25, 1.49, 1.34], "O107": [-2.51, 2.04, -0.88], "Hf7": [1.68, 1.73, -2.33], "O219": [0.68, 3.14, -1.26], "Hf8": [0.26, -3.36, 0.58], "Hf37": [-0.84, 0.5, -3.62], "O161": [-0.11, 1.5, 3.7], "O195": [-1.57, 3.87, 1.73], "O202": [0.59, 2.02, -4.0], "O106": [-1.65, 4.46, -0.71], "O108": [3.75, 1.59, -2.58], "O218": [-0.06, -0.48, -5.14], "O211": [2.42, 3.73, -3.17]}}, "other_routes_in_r²SCAN": ["Its start relaxed to quite another structure."], "in_a_second_code_eV": {"about": "r²SCAN single points on the same structures, over the start and uncorrected.", "VASP 6.6.1": {"top": 0.07, "end": -2.21}, "our DFT code": {"top": 0.07, "end": -2.19}}, "run_times": ["r²SCAN relaxation in our DFT code (225 atoms): 109 s on 16 vCPUs (AMD EPYC).", "r²SCAN single point with a search for lower states in our DFT code, 5 runs (224 to 226 atoms): 203 to 1,081 s each on 16 vCPUs (AMD EPYC, Intel Xeon).", "searches for saddles and their ends with a learned potential, and not DFT (226 atoms): 35 s on one shared H100.", "r²SCAN single point in our DFT code, 3 runs (226 atoms): 50 to 224 s each on 16 vCPUs (AMD EPYC, Intel Xeon 6975P-C).", "r²SCAN relaxation of a reaction's end in our DFT code, 7 runs (224 to 226 atoms): 179 to 633 s each on 16 vCPUs (AMD EPYC, AMD EPYC 9755, AMD EPYC 9R45, Intel Xeon, Intel Xeon 6975P-C).", "search of the reaction's routes with the learned potential PET-MAD (226 atoms): 893 s on 16 vCPUs (AMD EPYC).", "r²SCAN elastic band in our DFT code (226 atoms): 1,216 s on 16 vCPUs (Intel Xeon).", "HSE06 relaxation in our DFT code (225 atoms): 633 s on 16 vCPUs (AMD EPYC).", "HSE06 single point with a search for lower states in our DFT code (225 atoms): 48 s on one H200.", "HSE06 relaxation of a reaction's end in our DFT code, 3 runs (224 to 226 atoms): 883 to 1,559 s each on 16 vCPUs (AMD EPYC 9755, Intel Xeon).", "HSE06 elastic band in our DFT code (226 atoms): 4,745 s on 32 vCPUs (Intel Xeon).", "HSE06 single point with a search for lower states in our DFT code, 4 runs (224 to 226 atoms): 1,090 to 2,120 s each on 32 vCPUs (AMD EPYC).", "HISS single point with a search for lower states in our DFT code, 4 runs (224 to 226 atoms): 1,781 to 3,473 s each on 32 vCPUs (AMD EPYC 9755, Intel Xeon).", "HISS single point with a search for lower states in our DFT code (225 atoms): 75 s on one H200.", "RPBE single point with a search for lower states in our DFT code, 5 runs (224 to 226 atoms): 91 to 1,034 s each on 16 vCPUs (AMD EPYC, Intel Xeon).", "r²SCAN+rVV10 single point with a search for lower states in our DFT code, 5 runs (224 to 226 atoms): 117 to 1,642 s each on 16 vCPUs (AMD EPYC, Intel Xeon).", "r²SCAN displacements of hydrogen in our DFT code, 3 runs (226 atoms): 692 to 1,225 s each on 16 vCPUs (Intel Xeon)."]}